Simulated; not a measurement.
{"formula": "CsCeFeSe3", "space_group": "Cmcm", "property": "Bader charges", "method": {"name": "r²SCAN+rVV10, with Bader's analysis of the density", "program": "our DFT code", "known_error": "In our tests on over 100 crystals, our DFT code's and VASP's mean charges of an element differed by 0.01 e in the median, and by about 0.3 e at most, in perchlorates, where our DFT code's match a calculation with all the electrons."}, "notes": ["A Bader charge is not an oxidation state: in a salt it's usually smaller, and in an alloy it also counts how the atoms share the space.", "Our own script averages the atoms' charges, and gives any maximum of the density on a bond between two like atoms of a non-metal or metalloid to those atoms.", "Electrons between the atoms, as in an electride, count as an atom's unless the density has a maximum there.", "The remaining notes are on the crystal's structure and ground state.", "r²SCAN leaves the 4f electron of trivalent Ce at the Fermi level, which can make an insulator a metal. A partly filled 4f shell has several states in r²SCAN, and a calculation can end in one that is up to 0.1 eV per atom above the lowest.", "r²SCAN+rVV10 can give a metal moments that are too large, or that the real one lacks, and can choose the wrong order.", "r²SCAN puts the magnetic metals Cr, Fe and Co too low in energy beside many of their compounds, so this crystal's energy above the hull may be too high."], "caution": "The crystal's structure or ground state is in some doubt; see the notes after the results.", "structure": {"cell": {"a": 4.241, "b": 15.867, "c": 11.066}, "sites": [["Cs", "4c", 0, 0.2592, 0.25], ["Ce", "4a", 0, 0, 0], ["Fe", "4c", 0, 0.5313, 0.25], ["Se", "4c", 0, 0.9429, 0.25], ["Se", "8f", 0, 0.3808, 0.5686]], "relaxed_in": "r²SCAN+rVV10", "starting_structure": "a calculated one from the Alexandria database"}, "values": {"mean_charges_e": {"Cs": 0.81, "Ce": 1.78, "Fe": 0.84, "Se": -1.14}, "mean_basin_volumes_Å3": {"Cs": 38.4, "Ce": 20.3, "Fe": 14.6, "Se": 37.6}}, "ground_state": {"method": "r²SCAN+rVV10", "program": "our DFT code", "energy_above_hull_meV_per_atom": 43, "magnetic_order": "ferrimagnetic", "kind_of_order_is_decided_in_this_method": false}, "notes_on_the_results": {"notes": ["The remaining notes are on the crystal's structure and ground state.", "The magnetic order is undecided, since the lowest states are too close to rank with confidence.", "The ground state's bands, in r²SCAN+rVV10, touch or overlap only slightly, and that functional can close a real gap."]}, "run_times": {"this_property": ["Our DFT code, r²SCAN+rVV10 single point with Bader charges (12 atoms, 288 k-points, spin-polarised): 3.3 min on 16 vCPUs (Intel Xeon)."]}}